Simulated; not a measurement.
{"formula": "ZnSnP2", "space_group": "I-42d", "property": "the electronic and static permittivities, Born charges and optical vibrations at Γ", "method": {"name": "the dielectric response, starting from the crystal as relaxed in PBE+D3", "program": "our DFT code", "run_in": "PBE+D3", "as_run": ["Our DFT code calculated the response to a field and the vibrations at Γ by perturbation theory in PBE+D3, for the relaxed crystal. The k-mesh may be coarse for the vibrations. It wasn't refined further, since a small error in their forces would change the static permittivity by under 4%."], "by_quantity": ["birefringence: PBE+D3, of the electrons alone, at long wavelengths; in size", "refractive index: PBE+D3, of the electrons alone, at long wavelengths"], "in_general": "Perturbation theory gives the electronic permittivity and, except in most magnets, the Born charges. Where it can't take the ground state's functional, another stands in. Harmonic vibrations give the ions' part. Against measurements, r²SCAN's electronic permittivity was typically 5% off (HSE06's 2%), at worst 31% high or 66% low, and the top frequency 3%. Across 120 crystals, r²SCAN's static permittivity was typically 4% off below 20, and 21% above. Our DFT code gives the electrons' response and force constants. A repeat uses VASP. Our own scripts take slopes where runs give only forces or Berry phases, impose symmetry and sum rules, find the modes, and apply Gonze and Lee's formulas.", "caveats": ["In our tests r²SCAN's ε∞ was 7% above measurement in GaAs, but 29% in Cu₂O, whose band edge has d states."]}, "caution": "Some of these results are doubtful; see the notes after them.", "structure": {"cell": {"a": 5.63, "c": 11.293}, "sites": [["Zn", "4a", 0, 0, 0], ["Sn", "4b", 0, 0, 0.5], ["P", "8d", 0.2262, 0.25, 0.125]], "relaxed_in": "PBE+D3", "starting_structure": "a calculated one from the Materials Project"}, "values": {"electronic_permittivity": 12.08, "static_permittivity": 14.3, "refractive_index": 3.475, "birefringence": 0.002, "lowest_optical_vibration_at_Γ_in_cm⁻¹": 78, "highest_vibration_at_Γ_without_the_longitudinal_shift_in_cm⁻¹": 354, "highest_vibration_at_Γ_with_the_longitudinal_shift_in_cm⁻¹": 355}, "notes_on_the_results": {"notes": ["Our DFT code calculated the response to a field and the vibrations at Γ by perturbation theory in PBE+D3, for the relaxed crystal. The k-mesh may be coarse for the vibrations. It wasn't refined further, since a small error in their forces would change the static permittivity by under 4%.", "Electronic permittivity ε∞, with the ions held: 12.08 in the plane of a and b and 12.07 along c, with a mean of 12.08. Well below the gap and above the vibrations, the mean gives a refractive index of 3.475, and the birefringence is 0.002, with the lower index for a field along c. In PBE+D3, whose gaps are usually too narrow, the least direct gap is only 0.86 eV, so the index and the figures that follow from it may be too large. In our tests r²SCAN's ε∞ was 7% above measurement in GaAs, but 29% in Cu₂O, whose band edge has d states.", "Born charges in e, as means over directions: Zn +1.69, Sn +2.56, P −2.12.", "Static permittivity, with the ions free and the cell held: 14.2 in the plane of a and b and 14.4 along c, with a mean of 14.3. Of the 2.19 that the ions add to the mean, 1.06 comes from the vibration at 317 cm⁻¹ (kinetic energy 76% P and 18% Zn), 0.73 from that at 319 cm⁻¹ (73% P and 17% Zn) and 0.22 from that at 327 cm⁻¹ (81% P and 11% Sn). The polar vibrations' mean frequency, weighted by what each adds and taken over inverse squares, is 319 cm⁻¹. That leaves out those under 317 cm⁻¹, which together add only 0.09.", "Optical vibrations at Γ, without the longitudinal shift, in cm⁻¹: 78* (×2), 96*, 100, 111* (×2), 176* (×2), 203, 303, 304, 317* (×2), 319*, 327* (×2), 333* (×2), 333, 353, 354*. Those marked * are infrared-active. The lowest one's kinetic energy is 47% Sn, 36% Zn and 17% P, and the highest one's 88% P. With the field that a long polar wave brings, the highest frequency in any direction is 355 cm⁻¹."], "on_the_method": {"caveats": ["In PBE+D3, whose gaps are usually too narrow, the least direct gap is only 0.86 eV, so the index and the figures that follow from it may be too large."]}}, "run_times": {"this_calculation": ["Our DFT code, PBE+D3 DFPT Γ-point phonons, permittivity and Born charges with their ground state (8 atoms, 147 k-points, 256-point k-mesh for the field's response in a reduced basis): 56 s on 16 vCPUs (AMD EPYC).", "Our DFT code, PBE+D3 DFPT permittivity and Born charges with their ground state (8 atoms, 600 k-points, 3,024-point non-uniform k-mesh for the field's response in a reduced basis): 10 min on 16 vCPUs (AMD EPYC).", "Together these used 3.0 vCPU-hours."]}}